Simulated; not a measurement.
{"formula": "BaIrCu2", "space_group": "R3m", "property": "plasma frequency and Fermi velocity", "method": {"name": "r²SCAN", "program": "The DFT code and BoltzTraP2 26.3.1", "known_error": "In our tests on 28 metals, its plasma frequencies missed the measured ones by 13% in the median and were mostly too high, most of all in the magnets Fe and FeSn, at 1.7 and 2.6 times the measured."}, "notes": ["BoltzTraP2 interpolated the bands from 264 irreducible k-points. The sums over the Fermi surface are at 300 K, without spin–orbit coupling. The plasma frequency is Drude's, unscreened. All electrons are taken to have one mean free path λ, which isn't calculated. Correlations that make electrons heavier are left out."], "structure": {"cell": {"a": 4.317, "c": 16.316}, "sites": [["Ba", "3a", 0, 0, 0], ["Ir", "3a", 0, 0, 0.1823], ["Cu", "3a", 0, 0, 0.5062], ["Cu", "3a", 0, 0, 0.82]], "relaxed_in": "r²SCAN", "starting_structure": "a calculated one from the Alexandria database"}, "values": {"plasma_frequency_eV": 3.97, "rms_fermi_velocity_1e5_m_per_s": 5.59, "resistivity_times_mean_free_path_1e-16_ohm_m2": 18.0, "lowest_plasma_frequency_eV": 2.13, "highest_plasma_frequency_eV": 4.62, "resistivity_times_mean_free_path_along_best_axis_1e-16_ohm_m2": 13.1, "resistivity_times_mean_free_path_along_worst_axis_1e-16_ohm_m2": 69.1}, "ground_state": {"method": "r²SCAN", "program": "dft", "energy_above_hull_meV_per_atom": 71, "magnetic_order": "none"}, "notes_on_the_results": {"notes": ["The plasma frequency is 4.62 eV in the ab plane and 2.13 along c, with a root mean square of 3.97. On their own k-mesh, these sums have 0.42 states per eV and atom at the Fermi level.", "The resistivity times λ is 13.1 × 10⁻¹⁶ Ω m² in the ab plane and 69.1 along c, with a harmonic mean of 18.0."]}, "run_times": {"this_property": ["r²SCAN single point with band energies, 3 runs (4 atoms, 675 k-points): from 26 s (bands at 111 k-points) to 46 s (bands at 320 k-points) on 4 vCPUs (Intel Xeon), summing to 1.9 min.", "BoltzTraP2, band interpolation and Boltzmann transport, 2 runs (4 atoms, 3 bands): 4 s (111 irreducible k-points) and 4 s (264 irreducible k-points) on 4 vCPUs (AMD EPYC).", "Together these used 8.1 vCPU-minutes."]}}